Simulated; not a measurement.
{"formula": "MgTe2", "space_group": "Pa-3", "property": "Raman spectrum", "method": {"name": "harmonic modes at Γ, from force constants by displacements in r²SCAN+rVV10, and Born charges and Raman tensors by perturbation theory in r²SCAN, with Placzek's formula for a powder's areas at 532 nm and 300 K, off resonance", "program": "The DFT code, with our own scripts for the modes, their symmetries and their areas", "known_error": "In our tests on 40 insulators, half of 110 measured Raman lines were met within 1.4%, and nine in ten within 7%; the line of largest area was the one that is measured strongest in 8 of 10 crystals (whose spectra we took from memory), and no efficiency was set against a measured one."}, "notes": ["Strongest means of largest area. Widths aren't calculated, and a narrow line may stand taller.", "Only a few kinds of bond are examined in naming a mode's motion, so it may also stretch others.", "The values leave out spin–orbit coupling.", "The remaining notes are on the crystal's structure and ground state.", "The gap in r²SCAN+rVV10 is typically 20 to 30% too narrow, by our tests."], "caution": "Some of these results are doubtful; see the notes after them.", "values": {"lines_allowed_by_symmetry": 5, "strongest_line_cm-1": 184, "strongest_line_percent_of_area": 44, "strongest_line_efficiency_1e-9_per_cm_per_sr": 14000, "total_efficiency_1e-9_per_cm_per_sr": 31000, "lines": [{"frequency_cm-1": 94, "symmetry": "Tg", "area_percent_of_strongest": 68, "kinetic_energy_and_motion": "Te 100%"}, {"frequency_cm-1": 108, "symmetry": "Tg", "area_percent_of_strongest": 6, "kinetic_energy_and_motion": "Te 100%"}, {"frequency_cm-1": 108, "symmetry": "Eg", "area_percent_of_strongest": 4, "kinetic_energy_and_motion": "Te 100%"}, {"frequency_cm-1": 184, "symmetry": "Ag", "area_percent_of_strongest": 100, "kinetic_energy_and_motion": "Te 100%; stretches Te–Te"}, {"frequency_cm-1": 186, "symmetry": "Tg", "area_percent_of_strongest": 49, "kinetic_energy_and_motion": "Te 100%; stretches Te–Te"}], "optical_modes_by_where_symmetry_allows_them": {"Raman": "Ag + Eg + 3Tg", "infrared": "5Tu", "neither Raman nor infrared": "2Au + 2Eu"}, "mean_electronic_permittivity": 8.76}, "structure": {"cell": {"a": 7.044}, "sites": [["Mg", "4a", 0, 0, 0], ["Te", "8c", 0.3868, 0.3868, 0.3868]], "relaxed_in": "r²SCAN+rVV10", "starting_structure": "a measured one from the Crystallography Open Database"}, "ground_state": {"method": "r²SCAN+rVV10", "program": "dft", "energy_above_hull_meV_per_atom": 0, "magnetic_order": "none"}, "notes_on_the_results": {"notes": ["The line at 94 cm⁻¹ is 68% as strong as the strongest, so the calculation's error could make them change places.", "A spectrum might not resolve the strongest and the line at 185.9 cm⁻¹. As one line, they would have an efficiency of 20533 × 10⁻⁹ per cm and steradian, but only vibrations that symmetry makes equal count as one line here.", "In the vibration at 184 cm⁻¹, with the largest move of an atom taken as 0.1 Å, the first-order changes of length include +0.20 Å for Te–Te (2.76 Å long) and −0.02 Å for Mg–Te (2.95 Å long).", "With a least direct gap of only 1.35 eV in r²SCAN+rVV10, the Raman strengths are rough, and in our test a gap of 1.2 eV gave ZnO the wrong strongest line. They grow fast as a gap narrows, so any error in the gap shows in them, and a laser of 2.33 eV that is near the real gap, or above it, gives other strengths, by resonance.", "A separate calculation of its harmonic spectrum, by frozen waves, found no imaginary mode at its own wavevectors."]}, "run_times": {"this_property": ["r²SCAN+rVV10 finite-difference Γ-point phonons with their ground state (12 atoms, 5×5×5 k-mesh): 48 s on 16 vCPUs (AMD EPYC).", "r²SCAN DFPT permittivity and Born charges with their ground state (12 atoms, 5×5×5 k-mesh, further k-points of its own for the field's response): 15 s on 16 vCPUs (AMD EPYC).", "r²SCAN DFPT Raman tensors and χ⁽²⁾ with their ground state (12 atoms, 4×4×4 k-mesh, further k-points of its own for the field's response): 54 s on 16 vCPUs (AMD EPYC).", "Together these used 31 vCPU-minutes."]}}